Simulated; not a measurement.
{"formula": "Pb4(BO3)2(SO4)", "space_group": "P2_1/c", "property": "an insulator's quasiparticle gap, with spin–orbit coupling", "method": {"name": "G₀W₀ with spin–orbit coupling, starting from the crystal as relaxed in r²SCAN", "program": "dft", "run_in": "G₀W₀ with spin–orbit coupling", "as_run": ["G₀W₀ from r²SCAN, by the DFT code, on the structure that r²SCAN relaxed in the DFT code, with the screening's full dependence on frequency and without phonons. Each band edge is then moved as spin–orbit coupling moves it in r²SCAN."], "by_quantity": ["band gap, least direct gap: G₀W₀ from r²SCAN, plus r²SCAN's shift by spin–orbit coupling"], "in_general": "One step of many-body perturbation theory corrects the band edges, usually r²SCAN's. With elements beyond Ni, each then moves as spin–orbit coupling moves it in r²SCAN. Excitons and phonons are left out. On 23 heavy-atom crystals it missed measured gaps by 0.2 eV on average and 0.9 at worst, mostly too wide. Beyond those, CsF's was 0.8 too narrow. Copper's filled d levels make gaps about 1 eV too narrow, probably partly because our basis is incomplete. The DFT code calculates the quasiparticle levels, and r²SCAN's with and without the coupling. Our own scripts extrapolate the first in plane waves and k-points, interpolate them onto the crystal's denser bands, and add the coupling's effect.", "caveats": ["No parameter was fitted to measurement, but r²SCAN is G₀W₀'s usual start here because it came nearest to measured gaps in tests, which may have included this crystal."]}, "notes": ["G₀W₀ from r²SCAN, by the DFT code, on the structure that r²SCAN relaxed in the DFT code, with the screening's full dependence on frequency and without phonons. Each band edge is then moved as spin–orbit coupling moves it in r²SCAN."], "structure": {"cell": {"a": 6.983, "b": 15.913, "c": 9.572, "beta": 109.64}, "sites": [["Pb", "4e", 0.0023, 0.1816, 0.4241], ["Pb", "4e", 0.138, 0.062, 0.7944], ["Pb", "4e", 0.35, 0.0682, 0.2014], ["Pb", "4e", 0.4535, 0.6718, 0.9118], ["B", "4e", 0.2044, 0.2447, 0.2267], ["B", "4e", 0.267, 0.5025, 1.0003], ["S", "4e", 0.289, 0.6326, 0.5109], ["O", "4e", 0.0594, 0.2015, 0.7439], ["O", "4e", 0.0925, 0.5961, 0.5051], ["O", "4e", 0.1819, 0.5095, 0.8475], ["O", "4e", 0.2316, 0.0676, 0.5736], ["O", "4e", 0.257, 0.2445, 0.1014], ["O", "4e", 0.2835, 0.1828, 0.3337], ["O", "4e", 0.2983, 0.7236, 0.5514], ["O", "4e", 0.3173, 0.624, 0.3649], ["O", "4e", 0.3904, 0.5667, 0.0764], ["O", "4e", 0.4569, 0.5898, 0.6287]], "relaxed_in": "r²SCAN", "starting_structure": "a measured one from the Crystallography Open Database"}, "values": {"band_gap_by_G₀W₀_plus_r²SCAN's_shift_by_spin–orbit_coupling_in_eV": 4.76, "least_direct_gap_by_G₀W₀_plus_r²SCAN's_shift_by_spin–orbit_coupling_in_eV": 4.89, "excess_of_the_least_direct_gap_over_the_band_gap_by_G₀W₀_plus_r²SCAN's_shift_by_spin–orbit_coupling_in_eV": 0.13}, "notes_on_the_results": {"notes": ["Band gap in G₀W₀, with spin–orbit coupling: 4.76 eV, indirect, from the zone-boundary point k = (0, 0.5, 0.5) to Γ. The least direct gap is 4.89 eV, at Γ. Here k is in the reciprocal axes of the conventional cell. Without the coupling the band gap is 5.02 eV. The steps and the error that follow are of that gap.", "In r²SCAN, G₀W₀'s two edge states lie 3.49 eV apart. With bare exact exchange in place of r²SCAN's exchange and correlation they would lie 10.9 eV apart, so screening takes back 5.9 eV. The quasiparticles' weights Z are 0.79 at the top and 0.84 at the bottom.", "Convergence: 6 k-points, with the screening and the empty bands cut off at 100 eV, give an unconverged 4.54 eV. Extrapolating the mesh, from 3 and 6 points, changes that by −0.01 eV. Extrapolating the basis, by runs with harder PAW files and cutoffs of up to 260 eV on a coarser mesh, and by a remainder that is fitted to higher cutoffs in small cells, changes it by +0.49 eV. The numerical error is about ±0.09 eV, mostly from the basis."], "on_the_method": {"caveats": ["The numerical error is about ±0.09 eV, mostly from the basis."], "uncertainty_of_the_calculation": {"band gap": "0.09 eV"}}}, "run_times": {"this_calculation": ["G₀W₀@r²SCAN quasiparticle energies with their ground state, 5 runs (68 atoms): from 71 s (2 k-points, 2,767 bands, 105 eV screening cutoff) to 12 min (2 k-points, 9,856 bands, 260 eV screening cutoff) on 60 vCPUs (AMD EPYC), summing to 20 min.", "G₀W₀@r²SCAN quasiparticle energies with their ground state (68 atoms, 2 k-points, 2,531 bands, 100 eV screening cutoff): 59 s on 16 vCPUs (AMD EPYC).", "r²SCAN single point with band energies (68 atoms, 12 k-points, bands at 3 k-points): 15 s on 16 vCPUs (AMD EPYC).", "r²SCAN+SOC single point with band energies (68 atoms, 12 k-points, with a search for the band edges over many further k-points): 2.9 min on 16 vCPUs (Intel Xeon).", "Together these used 21 vCPU-hours."]}}